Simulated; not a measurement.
{"formula": "TiFeAs", "space_group": "P4/nmm", "property": "relaxed structure and formation energy", "method": {"name": "r²SCAN", "program": "dft", "known_error": "On magnetic metals in our tests, it missed measured formation enthalpies by 0.08 eV per atom and volumes by 2% on average. Its competing phases and elements may have used any of our builds. Put on one zero, their energies agreed within 0.13 meV per atom in nine of ten, but about one magnetic run in fifty ended in another state."}, "notes": ["A learned potential took the relaxation's first steps, and DFT finished it. No distortion of lower symmetry was looked for, except any that an order of spins or orbitals brings, so the crystal may be unstable against one.", "The hull is built from a list of measured and predicted phases of these elements, in the same method. Most of those were relaxed by a learned potential and then loosely by DFT, which in a few left the potential's cell as it was.", "In our tests the cohesive energies of 22 transition metals missed by 0.4 eV per atom on average, and a compound carries its elements' errors in proportion.", "r²SCAN puts the magnetic metals Cr, Fe and Co too low in energy beside many of their compounds, so one that has been made can seem unstable, most of all where that element is among its competing phases. In our tests, the formation energies of CoSb, Co₂P, Zr₂Co, HfCo₂, FeGe, FeSi and Cr₃Si lay about 0.1 to 0.2 eV per atom above measured ones, but those of Pt's alloys with Cr or Fe (CrPt₃, FePt, FePt₃ and Fe₃Pt) lay about as far below.", "In square sheets of Fe in tetrahedra, r²SCAN gives moments that are too large, and often a gap. Real crystals with such sheets are mostly metals, with smaller moments or, as in FeSe and LiFeAs, no magnetic order.", "r²SCAN can give a metal moments that are too large, or that the real one lacks, and can choose the wrong order."], "caution": "Some of these results are doubtful; see the notes after them.", "values": {"formation_energy_eV_per_atom": -0.68, "energy_above_hull_meV_per_atom": 26, "cohesive_energy_eV_per_atom": 4.75, "band_gap_eV": 0.0, "states_at_fermi_level_per_eV_per_atom": 0.26, "unenhanced_sommerfeld_coefficient_mJ_per_K2_per_mol_of_atoms": 0.62, "density_g_per_cm3": 6.9, "volume_Å3_per_atom": 14.32, "magnetic_order": "antiferromagnetic", "kind_of_order_is_decided_in_this_method": true, "net_moment_μB_per_formula_unit": 0.0, "dimensions_of_bonding": 3, "is_polar": false, "nearest_neighbours_Å": {"Fe–As": 2.5, "Ti–As": 2.58}, "neighbours": {"Ti": "5 As (1 at 2.58 and 4 at 2.61 Å), 4 Fe at 2.92 Å and 4 Ti at 3.25 Å", "Fe": "4 As at 2.50 Å, 4 Fe at 2.55 Å and 4 Ti at 2.92 Å [FeAs₄ tetrahedron, angles 92 to 119°]", "As": "4 Fe at 2.50 Å and 5 Ti (1 at 2.58 and 4 at 2.61 Å)"}, "lowest_mixture_of_other_formulas": [{"formula": "TiAs", "space_group": "P6_3/mmc", "share_of_atoms": 0.667, "formation_energy_eV_per_atom": -1.06, "structure_is_from": "the Materials Project"}, {"formula": "Fe", "share_of_atoms": 0.333}], "energy_above_that_mixture_meV_per_atom": 26}, "structure": {"origin_choice": 2, "cell": {"a": 3.603, "c": 6.619}, "sites": [["Ti", "2c", 0.25, 0.25, 0.348], ["Fe", "2a", 0.75, 0.25, 0], ["As", "2c", 0.25, 0.25, 0.7379]], "relaxed_in": "r²SCAN", "before_relaxation": {"source": "a calculated one from the Alexandria database", "space_group": "P4/nmm", "origin_choice": 2, "cell": {"a": 3.665, "c": 6.24}, "sites": [["Ti", "2c", 0.25, 0.25, 0.3248], ["Fe", "2a", 0.75, 0.25, 0], ["As", "2c", 0.25, 0.25, 0.7462]]}}, "notes_on_the_results": {"notes": ["The states at the Fermi level are averaged over about 0.1 eV. Its bands overlap so little that this average may be what gives it most of them, so they and the Sommerfeld coefficient are only rough.", "Through its 5 As, Ti shares edges with 8 Ti and 4 Fe, and corners with 4 Ti (Ti–As–Ti 155°) and 12 Fe. Through its 4 As, Fe shares edges with 4 Ti and 4 Fe, and corners with 12 Ti and 4 Fe (Fe–As–Fe 92°).", "The formation energy is relative to ω-Ti (lower in r²SCAN than its usual form), ferromagnetic bcc Fe and black As (not its usual form).", "Another structure of this formula, one from the Materials Project in space group P-62m, lies 2 meV per atom above the crystal, which counts as a tie, and its volume is about 3% smaller.", "It has no gap, as the valence and conduction bands overlap, by at least 0.16 eV."]}, "run_times": {"relaxation_and_ground_state": ["The learned potential PET-OMat, first guess at the structure, which DFT may not use (6 atoms): 8 s on 4 vCPUs (AMD EPYC).", "r²SCAN single point (6 atoms, 100 k-points, spin-polarised): 13 s on 4 vCPUs (AMD EPYC).", "r²SCAN relaxation, 4 runs (spin-polarised): from 9 s (6 atoms, 432 k-points, 5 steps) to 24 s (12 atoms, 243 k-points, 7 steps) on 16 vCPUs (AMD EPYC), summing to 65 s.", "r²SCAN relaxation, 2 runs (6 atoms): 10 s (490 k-points, 3 steps) and 16 s (432 k-points, 8 steps) on 4 vCPUs (AMD EPYC).", "r²SCAN single point, 8 runs: from 7 s (6 atoms, 486 k-points, light settings) to 22 s (12 atoms, 243 k-points, spin-polarised, light settings) on 4 vCPUs (AMD EPYC), summing to 1.9 min.", "r²SCAN single point, 6 runs (spin-polarised): from 8 s (12 atoms, 256 k-points, light settings) to 21 s (24 atoms, 128 k-points, light settings) on 16 vCPUs (AMD EPYC), summing to 71 s.", "r²SCAN single point with band energies, 4 runs (12 atoms, 512 k-points, spin-polarised): from 13 s (bands at 10 k-points) to 36 s (bands at 415 k-points) on 16 vCPUs (AMD EPYC), summing to 94 s.", "Together these used 72 vCPU-minutes."]}}